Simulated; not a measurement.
{"formula": "La6Sn3O2", "space_group": "I4/mmm", "property": "Mössbauer parameters", "of": {"nucleus": "119Sn"}, "method": {"name": "r²SCAN", "program": "dft", "known_error": "In our tests its isomer shifts missed 27 measured ones by 0.12 mm/s on average, and its splittings were typically a quarter off, and too large for tin(II)."}, "notes": ["The parameters are for atoms at rest. Velocities are for the γ ray of 23.87 keV. The splitting has the sign of eQVzz, for the excited level's tabulated quadrupole moment Q of −132 mb (Stone, IAEA, INDC(NDS)-0833, 2021). A site's number counts its element's sites in the structure's order.", "The isomer shift is against CaSnO₃ or SnO₂, from the density at the nucleus by a straight line that is fitted to the measured shifts of 27 sites. How well it ranks similar crystals hasn't been tested.", "Spin–orbit coupling is left out, which can move the gradients at and beside Sn. In our tests it moved some heavy elements' by next to nothing, and Bi's in Bi₂Se₃ by over half."], "values": {"sites": {"Sn1": {"isomer_shift_mm_per_s": 1.88, "quadrupole_splitting_mm_per_s": -0.04, "Vzz_1e21_V_per_m2": 0.53, "asymmetry": 0, "Vzz_axis": "along c"}, "Sn2": {"isomer_shift_mm_per_s": 1.82, "quadrupole_splitting_mm_per_s": 0.34, "Vzz_1e21_V_per_m2": -4.08, "asymmetry": 0, "Vzz_axis": "along c (towards a neighbouring La)"}}, "mean_isomer_shift_mm_per_s": 1.84}, "structure": {"cell": {"a": 4.927, "c": 26.526}, "sites": [["La", "4e", 0, 0, 0.3046], ["La", "8g", 0, 0.5, 0.0818], ["Sn", "2a", 0, 0, 0], ["Sn", "4e", 0, 0, 0.1764], ["O", "4e", 0, 0, 0.3963]], "relaxed_in": "r²SCAN", "starting_structure": "a calculated one from the Alexandria database"}, "ground_state": {"method": "r²SCAN", "program": "dft", "energy_above_hull_meV_per_atom": 28, "magnetic_order": "none"}, "notes_on_the_results": {"notes": ["At Sn1, a coarser mesh of k-points changes the quadrupole splitting by 0.01 mm/s.", "By Löwdin's projections, Sn1's valence shell holds 1.34 s and 3.20 p electrons, of which the p orbital along the axis of Vzz holds 1.00 electrons, and the two across it 1.10 each on average; Sn2's valence shell holds 1.43 s and 3.32 p electrons, of which the p orbital along the axis of Vzz holds 1.14 electrons, and the two across it 1.09 each on average. These counts move charge from anions to cations, so they compare only between sites with like neighbours, and to about 0.03 electron. In our tests an imbalance of under 0.2 electron followed the gradient poorly. In a few test crystals an s electron was worth about +3.6 mm/s of shift, and a p electron −0.4."]}, "run_times": {"this_property": ["r²SCAN single point with electric field gradients (11 atoms, 675 k-points): 9 s on 16 vCPUs (AMD EPYC).", "r²SCAN single point with electric field gradients (11 atoms, 288 k-points): 23 s on 4 vCPUs (AMD EPYC).", "r²SCAN single point (11 atoms, 288 k-points): 31 s on 4 vCPUs (AMD EPYC).", "Together these used 6.0 vCPU-minutes."]}}